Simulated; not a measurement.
{"formula": "LaVI5O16", "space_group": "P2_1/c", "property": "a calculation that gave no result", "of": "relaxed structure and ground state", "method": {"name": "PBEsol", "program": "VASP 6.6.1", "in_general": "The crystal is relaxed with density functional theory in VASP, a plane-wave PAW code, using PBEsol, a GGA functional, with spin. DFT starts from a learned potential's guess (PET-MAD or PET-OMat) where that lies near the starting structure, and from the starting structure too where the guess goes far. A few collinear magnetic orders are tried wherever a moment survives, and the relaxation keeps the starting symmetry unless such an order lowers it. All this is at 0 K, for perfectly ordered crystals, without zero-point energy, spin–orbit coupling, a Hubbard U or long-range dispersion forces. VASP gives the energies, forces and stresses, and our own optimiser moves the atoms and the cell, with the stress corrected for the finite cutoff."}, "notes": ["Its times may leave out other runs that it had begun."], "structure": {"relaxed_in": null, "starting_structure": "a measured one from the Crystallography Open Database", "before_relaxation": {"space_group": "P2_1/c", "cell": {"a": 7.562, "b": 18.102, "c": 12.624, "beta": 124.26}, "sites": [["La", "4e", 0.0119, 0.2338, 0.2602], ["V", "4e", 0.4961, 0.5013, 0.7682], ["I", "4e", 0.0297, 0.5051, 0.2408], ["I", "4e", 0.1288, 0.6293, 0.5518], ["I", "4e", 0.3129, 0.3264, 0.1024], ["I", "4e", 0.3457, 0.6629, 0.0658], ["I", "4e", 0.4579, 0.1247, 0.0631], ["O", "4e", 0.0091, 0.0928, 0.2105], ["O", "4e", 0.0487, 0.1763, 0.4525], ["O", "4e", 0.0943, 0.0515, 0.8741], ["O", "4e", 0.1725, 0.6612, 0.8931], ["O", "4e", 0.2021, 0.6964, 0.4763], ["O", "4e", 0.2177, 0.6822, 0.6935], ["O", "4e", 0.25, 0.1943, 0.9741], ["O", "4e", 0.267, 0.2214, 0.7094], ["O", "4e", 0.2819, 0.0786, 0.6346], ["O", "4e", 0.3116, 0.5223, 0.3], ["O", "4e", 0.318, 0.5646, 0.0859], ["O", "4e", 0.3306, 0.5186, 0.8061], ["O", "4e", 0.3479, 0.0881, 0.1507], ["O", "4e", 0.3518, 0.6863, 0.3128], ["O", "4e", 0.359, 0.57, 0.6107], ["O", "4e", 0.3959, 0.1667, 0.412]]}}, "notes_on_the_results": {"notes": ["It was stopped before it finished."]}, "run_times": {"this_calculation": ["The learned potential PET-OMat, first guess at the structure, which DFT may not use (92 atoms): 17 s on 4 vCPUs (Intel Xeon).", "VASP, PBEsol single point, 10 runs (92 atoms): from 12 min (6 k-points, light settings) to 3.1 h (32 k-points, spin-polarised) on 32 vCPUs, summing to 12 h.", "The learned potential PET-OMat, finite-difference Hessian to precondition DFT's relaxation, 2 runs (92 atoms): 32 to 60 s each on 4 vCPUs.", "VASP, PBEsol relaxation, 2 runs (92 atoms, spin-polarised): 3.3 h (4 k-points, 10 steps) and 3.7 h (8 k-points, 7 steps) on 32 vCPUs (AMD EPYC).", "VASP, PBEsol single point with band energies, unfinished (92 atoms, 16 k-points, spin-polarised): 10 h on 32 vCPUs (AMD EPYC).", "Together these used 917 vCPU-hours."]}}